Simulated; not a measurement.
{"formula": "BaSiO3", "space_group": "C2/c", "property": "infrared spectrum", "method": {"name": "r²SCAN, from the harmonic vibrations at Γ and the Born charges", "program": "dft", "known_error": "In our tests of r²SCAN on 200 measured infrared and Raman lines of 41 crystals, half of the frequencies were within 1.6% and nine in ten within 7%, soft ones worst, but no intensity was compared with a measurement."}, "notes": ["By symmetry, the optical modes are 20Ag + 22Bg, seen in Raman spectra alone; and 22Au + 23Bu, seen in infrared spectra alone.", "Only a few kinds of bond are examined in naming a mode's motion, so it may also stretch others.", "The lines are at their harmonic, transverse frequencies. Stability away from Γ wasn't calculated. Intensities are areas, averaged over directions and for a mole of the formula as it's written. A relative one has the largest as 100, and is null where symmetry forbids the line. Brackets give the direction of the field that is absorbed. Only the main shares of the kinetic energy are given.", "The remaining notes are on the crystal's structure and ground state.", "The gap in r²SCAN is typically 20 to 30% too narrow, by our tests."], "structure": {"cell": {"a": 12.977, "b": 7.513, "c": 11.343, "beta": 111.82}, "sites": [["Ba", "4c", 0.25, 0.25, 0], ["Ba", "8f", 0.0879, 0.2376, 0.4991], ["Si", "4e", 0, 0.8208, 0.25], ["Si", "8f", 0.1188, 0.463, 0.2466], ["O", "4e", 0, 0.3796, 0.25], ["O", "8f", 0.0448, 0.0763, 0.8826], ["O", "8f", 0.101, 0.316, 0.748], ["O", "8f", 0.125, 0.4121, 0.1128], ["O", "8f", 0.2145, 0.4122, 0.379]], "relaxed_in": "r²SCAN", "starting_structure": "a calculated one from the Alexandria database"}, "values": {"infrared_active_lines": 45, "strongest_line_cm-1": 1024, "its_intensity_km_per_mol": 885, "total_intensity_km_per_mol": 3085, "highest_polar_longitudinal_frequency_cm-1": 1118, "lines": [{"frequency_cm-1": 65, "symmetry": "Au (∥ b)", "relative_intensity": 0, "raman_active": false, "kinetic_energy": "Ba 93%"}, {"frequency_cm-1": 69, "symmetry": "Bu (⊥ b)", "relative_intensity": 0, "raman_active": false, "kinetic_energy": "Ba 94%"}, {"frequency_cm-1": 94, "symmetry": "Bg", "relative_intensity": null, "raman_active": true, "kinetic_energy": "Ba 93%"}, {"frequency_cm-1": 95, "symmetry": "Bu (⊥ b)", "relative_intensity": 0, "raman_active": false, "kinetic_energy": "Ba 93%"}, {"frequency_cm-1": 97, "symmetry": "Ag", "relative_intensity": null, "raman_active": true, "kinetic_energy": "Ba 97%"}, {"frequency_cm-1": 98, "symmetry": "Au (∥ b)", "relative_intensity": 0, "raman_active": false, "kinetic_energy": "Ba 97%"}, {"frequency_cm-1": 105, "symmetry": "Bu (⊥ b)", "relative_intensity": 0, "raman_active": false, "kinetic_energy": "Ba 93%"}, {"frequency_cm-1": 105, "symmetry": "Au (∥ b)", "relative_intensity": 0, "raman_active": false, "kinetic_energy": "Ba 94%"}, {"frequency_cm-1": 106, "symmetry": "Ag", "relative_intensity": null, "raman_active": true, "kinetic_energy": "Ba 93%"}, {"frequency_cm-1": 106, "symmetry": "Bg", "relative_intensity": null, "raman_active": true, "kinetic_energy": "Ba 94%"}, {"frequency_cm-1": 108, "symmetry": "Ag", "relative_intensity": null, "raman_active": true, "kinetic_energy": "Ba 73%, O 15%"}, {"frequency_cm-1": 108, "symmetry": "Bg", "relative_intensity": null, "raman_active": true, "kinetic_energy": "Ba 76%"}, {"frequency_cm-1": 110, "symmetry": "Bu (⊥ b)", "relative_intensity": 1, "raman_active": false, "kinetic_energy": "Ba 89%"}, {"frequency_cm-1": 111, "symmetry": "Au (∥ b)", "relative_intensity": 2, "raman_active": false, "kinetic_energy": "Ba 87%"}, {"frequency_cm-1": 134, "symmetry": "Bg", "relative_intensity": null, "raman_active": true, "kinetic_energy": "O 71%, Si 27%", "motion": "turns Si₃O₉ groups"}, {"frequency_cm-1": 134, "symmetry": "Bu (⊥ b)", "relative_intensity": 1, "raman_active": false, "kinetic_energy": "O 67%, Si 25%", "motion": "turns Si₃O₉ groups"}, {"frequency_cm-1": 139, "symmetry": "Au (∥ b)", "relative_intensity": 13, "raman_active": false, "kinetic_energy": "Ba 48%, O 34%, Si 17%"}, {"frequency_cm-1": 143, "symmetry": "Bu (⊥ b)", "relative_intensity": 12, "raman_active": false, "kinetic_energy": "Ba 41%, O 41%, Si 18%"}, {"frequency_cm-1": 143, "symmetry": "Bg", "relative_intensity": null, "raman_active": true, "kinetic_energy": "O 51%, Si 28%, Ba 21%", "motion": "shifts Si₃O₉ groups"}, {"frequency_cm-1": 143, "symmetry": "Ag", "relative_intensity": null, "raman_active": true, "kinetic_energy": "O 46%, Ba 29%, Si 25%", "motion": "shifts Si₃O₉ groups"}, {"frequency_cm-1": 147, "symmetry": "Au (∥ b)", "relative_intensity": 0, "raman_active": false, "kinetic_energy": "Ba 52%, O 41%"}, {"frequency_cm-1": 155, "symmetry": "Au (∥ b)", "relative_intensity": 0, "raman_active": false, "kinetic_energy": "Ba 54%, O 41%"}, {"frequency_cm-1": 155, "symmetry": "Bu (⊥ b)", "relative_intensity": 2, "raman_active": false, "kinetic_energy": "O 78%", "motion": "turns Si₃O₉ groups"}, {"frequency_cm-1": 166, "symmetry": "Ag", "relative_intensity": null, "raman_active": true, "kinetic_energy": "O 80%, Si 15%", "motion": "turns Si₃O₉ groups"}, {"frequency_cm-1": 167, "symmetry": "Bg", "relative_intensity": null, "raman_active": true, "kinetic_energy": "O 87%"}, {"frequency_cm-1": 172, "symmetry": "Au (∥ b)", "relative_intensity": 0, "raman_active": false, "kinetic_energy": "O 91%", "motion": "bends Si₃O₉ groups"}, {"frequency_cm-1": 172, "symmetry": "Bu (⊥ b)", "relative_intensity": 2, "raman_active": false, "kinetic_energy": "O 85%"}, {"frequency_cm-1": 176, "symmetry": "Bg", "relative_intensity": null, "raman_active": true, "kinetic_energy": "O 85%"}, {"frequency_cm-1": 183, "symmetry": "Bg", "relative_intensity": null, "raman_active": true, "kinetic_energy": "O 92%", "motion": "bends Si₃O₉ groups"}, {"frequency_cm-1": 186, "symmetry": "Bu (⊥ b)", "relative_intensity": 0, "raman_active": false, "kinetic_energy": "O 96%", "motion": "bends Si₃O₉ groups"}, {"frequency_cm-1": 190, "symmetry": "Ag", "relative_intensity": null, "raman_active": true, "kinetic_energy": "O 97%", "motion": "bends Si₃O₉ groups"}, {"frequency_cm-1": 196, "symmetry": "Bu (⊥ b)", "relative_intensity": 15, "raman_active": false, "kinetic_energy": "O 57%, Ba 27%, Si 16%"}, {"frequency_cm-1": 205, "symmetry": "Bg", "relative_intensity": null, "raman_active": true, "kinetic_energy": "O 68%, Si 32%", "motion": "shifts Si₃O₉ groups"}, {"frequency_cm-1": 269, "symmetry": "Bu (⊥ b)", "relative_intensity": 0, "raman_active": false, "kinetic_energy": "O 78%, Si 21%", "motion": "bends Si₃O₉ groups"}, {"frequency_cm-1": 273, "symmetry": "Ag", "relative_intensity": null, "raman_active": true, "kinetic_energy": "O 78%, Si 21%", "motion": "bends Si₃O₉ groups"}, {"frequency_cm-1": 282, "symmetry": "Au (∥ b)", "relative_intensity": 1, "raman_active": false, "kinetic_energy": "O 78%, Si 22%", "motion": "bends Si₃O₉ groups"}, {"frequency_cm-1": 283, "symmetry": "Bg", "relative_intensity": null, "raman_active": true, "kinetic_energy": "O 76%, Si 23%", "motion": "bends Si₃O₉ groups"}, {"frequency_cm-1": 284, "symmetry": "Au (∥ b)", "relative_intensity": 0, "raman_active": false, "kinetic_energy": "O 99%", "motion": "bends Si₃O₉ groups"}, {"frequency_cm-1": 284, "symmetry": "Ag", "relative_intensity": null, "raman_active": true, "kinetic_energy": "O 98%", "motion": "bends Si₃O₉ groups"}, {"frequency_cm-1": 312, "symmetry": "Au (∥ b)", "relative_intensity": 0, "raman_active": false, "kinetic_energy": "O 89%", "motion": "bends Si₃O₉ groups"}, {"frequency_cm-1": 313, "symmetry": "Ag", "relative_intensity": null, "raman_active": true, "kinetic_energy": "O 90%", "motion": "bends Si₃O₉ groups"}, {"frequency_cm-1": 320, "symmetry": "Bu (⊥ b)", "relative_intensity": 3, "raman_active": false, "kinetic_energy": "O 97%", "motion": "bends Si₃O₉ groups"}, {"frequency_cm-1": 321, "symmetry": "Ag", "relative_intensity": null, "raman_active": true, "kinetic_energy": "O 98%", "motion": "bends Si₃O₉ groups"}, {"frequency_cm-1": 329, "symmetry": "Au (∥ b)", "relative_intensity": 2, "raman_active": false, "kinetic_energy": "O 94%", "motion": "bends Si₃O₉ groups"}, {"frequency_cm-1": 332, "symmetry": "Bg", "relative_intensity": null, "raman_active": true, "kinetic_energy": "O 96%", "motion": "bends Si₃O₉ groups"}, {"frequency_cm-1": 336, "symmetry": "Au (∥ b)", "relative_intensity": 0, "raman_active": false, "kinetic_energy": "O 85%", "motion": "bends Si₃O₉ groups"}, {"frequency_cm-1": 337, "symmetry": "Bu (⊥ b)", "relative_intensity": 0, "raman_active": false, "kinetic_energy": "O 83%, Si 16%", "motion": "bends Si₃O₉ groups"}, {"frequency_cm-1": 348, "symmetry": "Bg", "relative_intensity": null, "raman_active": true, "kinetic_energy": "O 88%", "motion": "bends Si₃O₉ groups"}, {"frequency_cm-1": 351, "symmetry": "Ag", "relative_intensity": null, "raman_active": true, "kinetic_energy": "O 86%", "motion": "bends Si₃O₉ groups"}, {"frequency_cm-1": 425, "symmetry": "Bu (⊥ b)", "relative_intensity": 16, "raman_active": false, "kinetic_energy": "O 68%, Si 31%", "motion": "bends Si₃O₉ groups"}, {"frequency_cm-1": 427, "symmetry": "Au (∥ b)", "relative_intensity": 15, "raman_active": false, "kinetic_energy": "O 70%, Si 30%", "motion": "bends Si₃O₉ groups"}, {"frequency_cm-1": 428, "symmetry": "Bg", "relative_intensity": null, "raman_active": true, "kinetic_energy": "O 71%, Si 29%", "motion": "bends Si₃O₉ groups"}, {"frequency_cm-1": 429, "symmetry": "Ag", "relative_intensity": null, "raman_active": true, "kinetic_energy": "O 70%, Si 30%", "motion": "bends Si₃O₉ groups"}, {"frequency_cm-1": 458, "symmetry": "Bg", "relative_intensity": null, "raman_active": true, "kinetic_energy": "Si 53%, O 46%", "motion": "bends Si₃O₉ groups"}, {"frequency_cm-1": 459, "symmetry": "Bu (⊥ b)", "relative_intensity": 0, "raman_active": false, "kinetic_energy": "Si 54%, O 46%", "motion": "bends Si₃O₉ groups"}, {"frequency_cm-1": 461, "symmetry": "Au (∥ b)", "relative_intensity": 0, "raman_active": false, "kinetic_energy": "O 79%, Si 21%", "motion": "bends Si₃O₉ groups"}, {"frequency_cm-1": 465, "symmetry": "Bg", "relative_intensity": null, "raman_active": true, "kinetic_energy": "O 77%, Si 23%", "motion": "bends Si₃O₉ groups"}, {"frequency_cm-1": 475, "symmetry": "Ag", "relative_intensity": null, "raman_active": true, "kinetic_energy": "O 80%, Si 20%", "motion": "bends Si₃O₉ groups"}, {"frequency_cm-1": 476, "symmetry": "Bu (⊥ b)", "relative_intensity": 0, "raman_active": false, "kinetic_energy": "O 79%, Si 20%", "motion": "bends Si₃O₉ groups"}, {"frequency_cm-1": 520, "symmetry": "Bu (⊥ b)", "relative_intensity": 10, "raman_active": false, "kinetic_energy": "O 81%, Si 19%", "motion": "bends Si₃O₉ groups"}, {"frequency_cm-1": 537, "symmetry": "Bg", "relative_intensity": null, "raman_active": true, "kinetic_energy": "O 89%", "motion": "bends Si₃O₉ groups"}, {"frequency_cm-1": 544, "symmetry": "Au (∥ b)", "relative_intensity": 0, "raman_active": false, "kinetic_energy": "O 84%, Si 16%", "motion": "bends Si₃O₉ groups"}, {"frequency_cm-1": 545, "symmetry": "Ag", "relative_intensity": null, "raman_active": true, "kinetic_energy": "O 79%, Si 21%", "motion": "bends Si₃O₉ groups"}, {"frequency_cm-1": 558, "symmetry": "Au (∥ b)", "relative_intensity": 0, "raman_active": false, "kinetic_energy": "O 56%, Si 44%", "motion": "stretches Si–O symmetrically"}, {"frequency_cm-1": 558, "symmetry": "Ag", "relative_intensity": null, "raman_active": true, "kinetic_energy": "O 62%, Si 38%", "motion": "stretches Si–O symmetrically"}, {"frequency_cm-1": 684, "symmetry": "Ag", "relative_intensity": null, "raman_active": true, "kinetic_energy": "Si 64%, O 36%", "motion": "stretches Si–O"}, {"frequency_cm-1": 687, "symmetry": "Bu (⊥ b)", "relative_intensity": 20, "raman_active": false, "kinetic_energy": "Si 63%, O 37%", "motion": "stretches Si–O"}, {"frequency_cm-1": 687, "symmetry": "Au (∥ b)", "relative_intensity": 21, "raman_active": false, "kinetic_energy": "Si 62%, O 38%", "motion": "stretches Si–O"}, {"frequency_cm-1": 692, "symmetry": "Bg", "relative_intensity": null, "raman_active": true, "kinetic_energy": "Si 61%, O 38%", "motion": "stretches Si–O"}, {"frequency_cm-1": 882, "symmetry": "Bg", "relative_intensity": null, "raman_active": true, "kinetic_energy": "O 83%, Si 17%", "motion": "stretches Si–O antisymmetrically"}, {"frequency_cm-1": 882, "symmetry": "Bu (⊥ b)", "relative_intensity": 0, "raman_active": false, "kinetic_energy": "O 83%, Si 17%", "motion": "stretches Si–O antisymmetrically"}, {"frequency_cm-1": 901, "symmetry": "Bu (⊥ b)", "relative_intensity": 30, "raman_active": false, "kinetic_energy": "O 69%, Si 31%", "motion": "stretches Si–O"}, {"frequency_cm-1": 904, "symmetry": "Bg", "relative_intensity": null, "raman_active": true, "kinetic_energy": "O 68%, Si 32%", "motion": "stretches Si–O"}, {"frequency_cm-1": 904, "symmetry": "Ag", "relative_intensity": null, "raman_active": true, "kinetic_energy": "O 69%, Si 31%", "motion": "stretches Si–O symmetrically"}, {"frequency_cm-1": 908, "symmetry": "Au (∥ b)", "relative_intensity": 29, "raman_active": false, "kinetic_energy": "O 69%, Si 31%", "motion": "stretches Si–O symmetrically"}, {"frequency_cm-1": 951, "symmetry": "Bu (⊥ b)", "relative_intensity": 24, "raman_active": false, "kinetic_energy": "O 88%", "motion": "stretches Si–O"}, {"frequency_cm-1": 952, "symmetry": "Bg", "relative_intensity": null, "raman_active": true, "kinetic_energy": "O 88%", "motion": "stretches Si–O"}, {"frequency_cm-1": 954, "symmetry": "Ag", "relative_intensity": null, "raman_active": true, "kinetic_energy": "O 88%", "motion": "stretches Si–O"}, {"frequency_cm-1": 954, "symmetry": "Au (∥ b)", "relative_intensity": 24, "raman_active": false, "kinetic_energy": "O 88%", "motion": "stretches Si–O"}, {"frequency_cm-1": 961, "symmetry": "Ag", "relative_intensity": null, "raman_active": true, "kinetic_energy": "O 69%, Si 31%", "motion": "stretches Si–O symmetrically"}, {"frequency_cm-1": 961, "symmetry": "Au (∥ b)", "relative_intensity": 0, "raman_active": false, "kinetic_energy": "O 69%, Si 31%", "motion": "stretches Si–O symmetrically"}, {"frequency_cm-1": 1024, "symmetry": "Bu (⊥ b)", "relative_intensity": 100, "raman_active": false, "kinetic_energy": "O 51%, Si 49%", "motion": "stretches Si–O antisymmetrically"}, {"frequency_cm-1": 1032, "symmetry": "Au (∥ b)", "relative_intensity": 0, "raman_active": false, "kinetic_energy": "O 51%, Si 49%", "motion": "stretches Si–O antisymmetrically"}, {"frequency_cm-1": 1032, "symmetry": "Bg", "relative_intensity": null, "raman_active": true, "kinetic_energy": "O 52%, Si 48%", "motion": "stretches Si–O antisymmetrically"}, {"frequency_cm-1": 1032, "symmetry": "Ag", "relative_intensity": null, "raman_active": true, "kinetic_energy": "O 52%, Si 48%", "motion": "stretches Si–O antisymmetrically"}, {"frequency_cm-1": 1032, "symmetry": "Bu (⊥ b)", "relative_intensity": 1, "raman_active": false, "kinetic_energy": "O 52%, Si 48%", "motion": "stretches Si–O antisymmetrically"}, {"frequency_cm-1": 1118, "symmetry": "Bg", "relative_intensity": null, "raman_active": true, "kinetic_energy": "O 51%, Si 49%", "motion": "stretches Si–O antisymmetrically"}]}, "ground_state": {"method": "r²SCAN", "program": "dft", "energy_above_hull_meV_per_atom": 0, "magnetic_order": "none"}, "notes_on_the_results": {"notes": ["The Born charges, as means over directions and each element's atoms, are 2.61 for Ba, 2.94 for Si and −1.85 for O. A line's dipole needn't follow from the mean Born charges, since their principal values run from −2.66 to −1.25 for O."]}, "run_times": {"this_property": ["r²SCAN DFPT Γ-point phonons, permittivity and Born charges with their ground state (30 atoms, 18 k-points, further k-points of its own for the field's response): 67 s on 16 vCPUs (AMD EPYC)."]}}